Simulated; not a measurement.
{"formula": "Sr2ScSb2", "space_group": "Ibam", "property": "electric field gradients and quadrupole couplings", "method": {"name": "r²SCAN+rVV10", "program": "dft", "known_error": "In our tests on 74 crystals, none a known magnet or with a U, 83 quadrupole couplings lay typically 10% from the measured ones, but small ones can be far off, and in four salts with nearly degenerate d orbitals Fe's Mössbauer splittings were mostly 1.6 to 3 times too large."}, "notes": ["The gradients are for atoms at rest. Vzz is the tensor's principal value of largest size. A coupling is the size of eQVzz/h, for the isotope's tabulated quadrupole moment Q (Stone, IAEA, INDC(NDS)-0833, 2021).", "Spin–orbit coupling is left out, which can move the gradients at and beside Sb. In our tests it moved some heavy elements' by next to nothing, and Bi's in Bi₂Se₃ by over half.", "The gradients are those of the magnetic state, whose order, uneven filling of the orbitals or slight distortion can give a site a gradient or an asymmetry that the structure's symmetry forbids. Where it makes a site's atoms differ, the largest is given. An NQR line leaves out the hyperfine field of that order, which would split it.", "The remaining notes are on the crystal's structure and ground state.", "r²SCAN+rVV10 can choose the wrong magnetic order, or give one to a crystal that really has none."], "caution": "The crystal's structure or ground state is in some doubt; see the notes after the results.", "values": {"sites": {"Sr": {"Vzz_1e21_V_per_m2": 2.06, "asymmetry": 0.43, "isotope": "87Sr", "quadrupole_coupling_size_MHz": 15.2, "highest_NQR_line_MHz": 2.49}, "Sc": {"Vzz_1e21_V_per_m2": -3.26, "asymmetry": 0.68, "isotope": "45Sc", "quadrupole_coupling_size_MHz": 17.3, "highest_NQR_line_MHz": 3.54}, "Sb": {"Vzz_1e21_V_per_m2": 8.05, "asymmetry": 0.22, "Vzz_axis": "at 85° to its shortest bond (to Sc)", "isotope": "121Sb", "quadrupole_coupling_size_MHz": 106, "highest_NQR_line_MHz": 31.4}}}, "structure": {"cell": {"a": 7.57, "b": 13.658, "c": 6.709}, "sites": [["Sr", "8j", 0.173, 0.3545, 0], ["Sc", "4a", 0, 0, 0.25], ["Sb", "8j", 0.2336, 0.1137, 0]], "relaxed_in": "r²SCAN+rVV10", "starting_structure": "a calculated one from the Alexandria database"}, "ground_state": {"method": "r²SCAN+rVV10", "program": "dft", "energy_above_hull_meV_per_atom": 74, "magnetic_order": "antiferromagnetic"}, "notes_on_the_results": {"notes": ["By Löwdin's projections, Sb's p orbital along the axis of Vzz holds 1.36 electrons, and the two across it 1.38 each on average. These counts move charge from anions to cations, so they compare only between sites with like neighbours, and to about 0.03 electron. In our tests an imbalance of under 0.2 electron followed the gradient poorly.", "The remaining notes are on the crystal's structure and ground state.", "Calculated moments can open a gap as narrow as this crystal's in one that is really a metal, as r²SCAN's do in TaSe₂, though a real gap may also be wider."]}, "run_times": {"this_property": ["r²SCAN+rVV10 single point with electric field gradients (20 atoms, 128 k-points, spin-polarised): 56 s on 16 vCPUs (AMD EPYC).", "r²SCAN+rVV10 single point (20 atoms, 128 k-points, spin-polarised): 61 s on 16 vCPUs (AMD EPYC).", "Together these used 31 vCPU-minutes."]}}